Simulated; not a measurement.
{"film": "amorphous HfAl₂O₅", "guest": "In", "method": "Plane-wave PAW DFT in our DFT code, at Γ, in fixed periodic cells with one added atom of the guest. Many starts were proposed by a learned potential, and r²SCAN found every structure here, with a cutoff of 330 eV, coarse grids and a held total spin. Energies are single points at those structures, with a free spin and the program's search for lower electronic states, in r²SCAN, r²SCAN+rVV10 and PBEsol at 570 eV, and in HSE06 and DD-PBE0 at 510 eV. (The cutoffs are smooth, and the program's warnings quote their upper ends, 10% higher.) Another method may prefer another site, spin or path than r²SCAN's. DD-PBE0 is PBE0 with 1/ε∞ of exact exchange, here 0.3. A full shell with a wide gap was tested for a magnetic state only in r²SCAN. There is no spin–orbit coupling, and no thermal or zero-point term. A cell's highest filled and lowest empty Kohn–Sham levels are given where they lie at the guest, shifted for its images, which can put them outside the gap.", "cells": "The film is modelled by 6 periodic cells, with no surface, which were chosen from 8 for a low energy and a wide gap. First the learned potential PET-MAD-S 1.6 quenched them from the melt at a median rate of about 70 K/ps, with springs to keep hot anions from pairing. r²SCAN, in an earlier build of our DFT code, then aged each by keeping whichever of over 100 local disturbances lowered it, and r²SCAN+rVV10 relaxed it to zero stress. This record uses 2 of them.", "check_against_measurements": "We found no measured energy of solution or charge level to check these against. Ten ions' bonds in silica, two silicate glasses and As₂Se₃ were a mean of 3.7% from those in X-ray absorption, and mostly too long, which missed our mark of 3%. The measured ions have compensating charges nearby, which these lack, and six are in a glass of another composition.", "known_errors": "Cells scatter by a median 0.14 eV, and in 10 trials another seed's first search moved the stablest energy by a mean of 0.15 eV (each about 6% of a typical one), and at worst by 0.65 eV. In cells four times as large, 9 energies at charge +1 moved by a mean of 0.02 eV (about 1%), 16 at +2 by 0.10 eV (2%), and 10 at higher charges by 0.25 eV (5%), and at worst by 0.53 eV. About a tenth of charged sites have a potential that is centred away from the guest, and can be further off. VASP's r²SCAN, at the same structures, differed from 21 energies of solution by a mean of 0.04 eV (1.5%). A search twice as hard found a site over 0.1 eV lower for 16 of 81 charges, and ended that much higher for 3. Real films have rarer and deeper sites, and other defects, than a few small cells do, and their density may differ.", "film_alone": {"atoms_in_a_cell": {"Al": 28, "Hf": 14, "O": 70}, "density_g_per_cm3": 5.83, "r²SCAN_permittivity_at_Γ_as_a_median_of_three_cells": {"static": 13.56, "optical": 3.38}, "gap_at_Γ_eV": {"r²SCAN": 4.77, "r²SCAN+rVV10": 4.72, "PBEsol": 4.12, "HSE06": 5.89, "DD-PBE0": 7.15}}, "definitions": "An energy of solution is that of moving one atom from its own crystal (tetragonal In, relaxed in each semilocal method on a dense mesh), or from the vacuum, to the lowest site found in a cell. Any electrons go to or from the middle of that method's gap. A real contact sets another Fermi level, and each eV higher adds the charge × 1 eV, so a negative energy needn't mean that the metal dissolves. A charge is the whole cell's, and needn't be the guest's oxidation state. Its images are corrected by Kumagai and Oba's scheme. Charges from 0 to +3 were tried. A learned potential relaxed over 100 starts in a cell, in its voids and its bonds, and at each charge r²SCAN relaxed the lowest few and some others. In cell 1 r²SCAN also started from low sites found there for Co, Mo, Rh and Tl. In cell 2 r²SCAN also started from low sites found there for Ta, Ir and Ru. The guest replaces no atom, so a slow reaction with the film could end lower. A charge has values only if r²SCAN leaves no loose electron, hole or spin in the film in at least half of the cells, though the film's own bonds may take up or give a pair of electrons. A level under 0 or over the gap lies in a band. Two of the film's atoms count as bonded up to 0.33 Å over their covalent radii's sum, unless both are Si, Ge, B or P and they share two or more N, O or C neighbours. A bond is listed as broken or made only if their distance also changes by over 0.5 Å, and a metal's contacts with metals, Si or Ge aren't listed.", "stablest_charge_at_mid-gap": {"r²SCAN": "+1", "PBEsol": "+1", "HSE06": "+3", "DD-PBE0": "+3"}, "references'_moments_μB": {"the_free_atom": 1.0}, "mean_charge_levels_over_the_valence_edge_eV": {"r²SCAN": {"+3/+1": 2.31, "+1/0": 3.72}, "r²SCAN+rVV10": {"+3/+1": 2.28, "+1/0": 3.69}, "PBEsol": {"+3/+1": 1.85, "+1/0": 3.35}, "HSE06": {"+3/+1": 3.12, "+1/0": 4.54}, "DD-PBE0": {"+3/+1": 3.86, "+1/0": 5.26}}, "methods_agree_on": {"the_stablest_charge": false, "the_sign_from_its_crystal": true, "the_sign_from_the_free_atom": true}, "by_charge": {"0": {"mean_from_its_crystal_eV": {"r²SCAN": 2.41, "r²SCAN+rVV10": 2.14, "PBEsol": 2.25}, "mean_from_the_free_atom_eV": {"r²SCAN": 0.02, "r²SCAN+rVV10": -0.5, "PBEsol": -0.48, "HSE06": 0.49, "DD-PBE0": 0.48}, "r²SCAN_lowest_sites": {"cell 1": {"film's_bonds_changed": {"broken": {"Al–O": 11, "Hf–O": 5}, "made": {"Al–O": 6, "Hf–O": 6}}, "neighbours_Å": "O 2.36, O 2.37, O 2.42, Hf 3.06", "guest's_Bader_charge_e": 0.33, "cell's_moment_μB": 1.0, "guest's_Hirshfeld_moment_μB": 0.3, "highest_filled_level": {"over_the_film's_valence_edge_eV": 2.74, "share_on_the_guest": 0.32}, "lowest_empty_level": {"over_the_film's_valence_edge_eV": 4.01, "share_on_the_guest": 0.3}}, "cell 2": {"film's_bonds_changed": {"broken": {"Al–O": 9, "Hf–O": 8}, "made": {"Al–O": 12, "Hf–O": 5}}, "neighbours_Å": "O 2.29, O 2.31", "guest's_Bader_charge_e": 0.41, "cell's_moment_μB": 1.0, "guest's_Hirshfeld_moment_μB": 0.31}}}, "+2": {"mean_from_its_crystal_eV": {"r²SCAN": 1.47, "r²SCAN+rVV10": 1.19, "PBEsol": 1.47}, "mean_from_the_free_atom_eV": {"r²SCAN": -0.93, "r²SCAN+rVV10": -1.45, "PBEsol": -1.25, "HSE06": -0.93, "DD-PBE0": -1.12}, "r²SCAN_lowest_sites": {"cell 1": {"charge_correction_in_that_eV": 0.48, "film's_bonds_changed": {"broken": {"Al–O": 10, "Hf–O": 4}, "made": {"Al–O": 5, "Hf–O": 4}}, "neighbours_Å": "O 2.26, O 2.26, O 2.32, O 2.43, O 2.56, O 2.61", "guest's_Bader_charge_e": 1.43, "cell's_moment_μB": 1.0, "guest's_Hirshfeld_moment_μB": 0.43, "highest_filled_level": {"over_the_film's_valence_edge_eV": 2.38, "share_on_the_guest": 0.41}, "lowest_empty_level": {"over_the_film's_valence_edge_eV": 3.11, "share_on_the_guest": 0.4}}, "cell 2": {"charge_correction_in_that_eV": 0.41, "film's_bonds_changed": {"broken": {"Al–O": 10, "Hf–O": 8}, "made": {"Al–O": 13, "Hf–O": 6}}, "neighbours_Å": "O 2.10, O 2.15, O 2.28, O 2.51, O 2.67", "guest's_Bader_charge_e": 1.35, "cell's_moment_μB": 1.0, "guest's_Hirshfeld_moment_μB": 0.47, "highest_filled_level": {"over_the_film's_valence_edge_eV": 1.05, "share_on_the_guest": 0.44}, "lowest_empty_level": {"over_the_film's_valence_edge_eV": 2.22, "share_on_the_guest": 0.44}}}}}, "doubts": ["Some of these results are doubtful; see the notes after them."], "notes_on_the_results": {"doubts": ["At charge 0 in cell 1, the film ends 0.92 eV lower in r²SCAN once the guest is taken out again, and that gain isn't counted.", "At charge 0 in cell 2, the film ends 0.28 eV lower in r²SCAN once the guest is taken out again, and that gain isn't counted.", "At charge +1 in cell 1, the film ends 0.92 eV lower in r²SCAN once the guest is taken out again, and that gain isn't counted.", "At charge +1 in cell 2, the film ends 0.28 eV lower in r²SCAN once the guest is taken out again, and that gain isn't counted.", "At charge +2 in cell 1, the film ends 1.00 eV lower in r²SCAN once the guest is taken out again, and that gain isn't counted.", "At charge +2 in cell 2, the film ends 0.28 eV lower in r²SCAN once the guest is taken out again, and that gain isn't counted.", "At charge +3 in cell 1, the film ends 1.00 eV lower in r²SCAN once the guest is taken out again, and that gain isn't counted."]}, "run_times": ["the guest's starting places, by geometry alone, 2 runs: 7 s each on 4 vCPUs (AMD EPYC 9755).", "relaxations with a learned potential, and not DFT, 16 runs (113 atoms): 4 to 20 s each on one shared H100.", "relaxations at each charge, in r²SCAN at the searches' cutoff, in our DFT code, 2 runs (113 atoms): 86 to 98 s each on one H100.", "relaxations at each charge, in r²SCAN at the searches' cutoff, in our DFT code, 10 runs (113 atoms): 307 to 1,066 s each on 4 vCPUs (AMD EPYC 9755).", "relaxations of the film with the guest taken out, in r²SCAN at the searches' cutoff, in our DFT code, 10 runs (112 atoms): 57 to 782 s each on 4 vCPUs (AMD EPYC 9755).", "single points in r²SCAN, with the search for lower states, in our DFT code, 10 runs (112 atoms): 94 to 331 s each on 8 vCPUs (AMD EPYC 9755).", "single points in r²SCAN, then r²SCAN+rVV10, then PBEsol, with the search for lower states, in our DFT code, 10 runs (112 to 113 atoms): 82 to 403 s each on 8 vCPUs (AMD EPYC, AMD EPYC 9755).", "single points in HSE06, then DD-PBE0, with the search for lower states, in our DFT code, 2 runs (112 atoms): 20 to 22 s each on one H200.", "single points in HSE06, then DD-PBE0, with the search for lower states, in our DFT code, 8 runs (113 atoms): 16 to 43 s each on one H100.", "the free atom in r²SCAN, in our DFT code (1 atoms): 252 s on 8 vCPUs (AMD EPYC).", "the free atom in r²SCAN+rVV10, in our DFT code (1 atoms): 210 s on 8 vCPUs (AMD EPYC).", "the free atom in PBEsol, in our DFT code (1 atoms): 164 s on 8 vCPUs (AMD EPYC).", "the free atom in HSE06, in our DFT code (1 atoms): 143 s on 8 vCPUs (AMD EPYC).", "the free atom in DD-PBE0, in our DFT code (1 atoms): 155 s on 8 vCPUs (AMD EPYC).", "the guest's own crystal, relaxed in r²SCAN, in our DFT code (1 atoms): 46 s on 8 vCPUs (AMD EPYC).", "the guest's own crystal, relaxed in r²SCAN+rVV10, in our DFT code (1 atoms): 32 s on 8 vCPUs (AMD EPYC).", "the guest's own crystal, relaxed in PBEsol, in our DFT code (1 atoms): 26 s on 8 vCPUs (AMD EPYC)."]}